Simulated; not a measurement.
{"formula": "SiC", "space_group": "R3m", "property": "core-level binding energy in X-ray photoemission", "of": {"line": "C 1s"}, "method": {"name": "HSE06 without the valence electrons' spin–orbit coupling, with a core electron taken out of one atom in a supercell of 90 atoms, and the valence electrons relaxed (ΔSCF)", "program": "dft", "known_error": "In our tests without moments, this calculation in HSE06 missed 25 measured lines of B to Ti by 0.45 eV on average, mostly on the low side."}, "notes": ["The hole leaves the supercell charged. The DFT code adds 0.30 eV for its periodic images, with the electrons' permittivity of 6.5 to 6.8 that it gives in r²SCAN.", "Counted from the valence band's top, an energy tells as much of that top as of the atom's charge, and a spectrum that is counted from the Fermi level would lie higher.", "The sites of C are numbered as the structure lists them, and a value without a site is the mean over its atoms.", "The energies are the calculation's own, with no measured line to set their scale. In the supercell, the DFT code's search for a lower state of the electrons was off. Satellites, vibrations and surfaces are left out.", "The remaining notes are on the crystal's structure and ground state.", "The gap in r²SCAN is typically 20 to 30% too narrow, by our tests."], "values": {"binding_energy_from_the_valence_band_top_eV": 280.84, "binding_energy_from_the_valence_band_top_by_site_eV": {"C1": 280.89, "C2": 280.87, "C3": 280.82, "C4": 280.8, "C5": 280.83}, "counted_from": "the valence band's top"}, "structure": {"cell": {"a": 3.078, "c": 37.775}, "sites": [["Si", "3a", 0, 0, 0], ["Si", "3a", 0, 0, 0.1334], ["Si", "3a", 0, 0, 0.2668], ["Si", "3a", 0, 0, 0.5334], ["Si", "3a", 0, 0, 0.7334], ["C", "3a", 0, 0, 0.05], ["C", "3a", 0, 0, 0.1833], ["C", "3a", 0, 0, 0.3167], ["C", "3a", 0, 0, 0.5835], ["C", "3a", 0, 0, 0.7835]], "relaxed_in": "r²SCAN", "starting_structure": "a calculated one from the Materials Project"}, "ground_state": {"method": "r²SCAN", "program": "dft", "energy_above_hull_meV_per_atom": 0, "magnetic_order": "none"}, "notes_on_the_results": {"notes": ["The same calculation in plain r²SCAN gives a mean of 281.59 eV. Part of that difference is the core's own, and alike in all of the element's crystals."]}, "run_times": {"this_property": ["HSE06 single point (10 atoms, 64 k-points): 7 s on 16 vCPUs (Intel Xeon).", "r²SCAN DFPT permittivity and Born charges with their ground state (10 atoms, 200 k-points, further k-points of its own for the field's response): 6 s on 16 vCPUs (AMD EPYC).", "pydefect, image-charge correction: 2 s on 4 vCPUs (AMD EPYC).", "HSE06 ΔSCF core-level binding energy from a ground state and a spin-polarised core-hole run, 5 runs (90 atoms, 9 k-points): 7.6 to 12 min each on 32 vCPUs (AMD EPYC), summing to 52 min.", "r²SCAN single point (10 atoms, 81 k-points): 4 s on 4 vCPUs (AMD EPYC).", "r²SCAN ΔSCF core-level binding energy from a ground state and a spin-polarised core-hole run, 5 runs (90 atoms, 9 k-points): 51 to 72 s each on 16 vCPUs, summing to 5.0 min.", "Together these used 29 vCPU-hours."]}}